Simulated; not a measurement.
{"formula": "Sc3GaAl2", "space_group": "P4/mmm", "property": "relaxed structure and formation energy", "method": {"name": "r²SCAN", "program": "dft", "known_error": "On alloys and other crystals with few anions or none in our tests, it missed measured formation enthalpies by 0.05 eV per atom and volumes by 1.5% on average. Its competing phases and elements may have used any of our builds. Put on one zero, their energies agreed within 0.13 meV per atom in nine of ten, but about one magnetic run in fifty ended in another state."}, "notes": ["A learned potential took the relaxation's first steps, and DFT finished it. No distortion of lower symmetry was looked for, except any that an order of spins or orbitals brings, so the crystal may be unstable against one.", "The hull is built from a list of measured and predicted phases of these elements, in the same method. Most of those were relaxed by a learned potential and then loosely by DFT, which in a few left the potential's cell as it was.", "In our tests the cohesive energies of 22 transition metals missed by 0.4 eV per atom on average, and a compound carries its elements' errors in proportion.", "The states at the Fermi level are averaged over about 0.1 eV.", "A label such as Sc1 counts that element's sites, in the structure's order.", "The formation energy is relative to hcp Sc (ferromagnetic in r²SCAN, unlike the real metal; the moments lower that metal by about 40 meV per Sc atom), α-Ga and fcc Al.", "Our list of phases has no other structure of this formula, so none was compared."], "structure": {"cell": {"a": 3.357, "c": 10.093}, "sites": [["Sc", "1a", 0, 0, 0], ["Sc", "2g", 0, 0, 0.3371], ["Ga", "1d", 0.5, 0.5, 0.5], ["Al", "2h", 0.5, 0.5, 0.1671]], "relaxed_in": "r²SCAN", "before_relaxation": {"source": "a calculated one from the Alexandria database", "space_group": "P4/mmm", "cell": {"a": 3.362, "c": 10.155}, "sites": [["Sc", "1a", 0, 0, 0], ["Sc", "2g", 0, 0, 0.3364], ["Ga", "1d", 0.5, 0.5, 0.5], ["Al", "2h", 0.5, 0.5, 0.1669]]}}, "values": {"formation_energy_eV_per_atom": -0.521, "energy_above_hull_meV_per_atom": 39, "cohesive_energy_eV_per_atom": 4.21, "band_gap_eV": 0.0, "states_at_fermi_level_per_eV_per_atom": 0.38, "unenhanced_sommerfeld_coefficient_mJ_per_K2_per_mol_of_atoms": 0.9, "density_g_per_cm3": 3.77, "volume_Å3_per_atom": 18.96, "magnetic_order": "none", "dimensions_of_bonding": 3, "is_polar": false, "nearest_neighbours_Å": {"Sc–Ga": 2.89, "Sc–Al": 2.91}, "neighbours": {"Sc1": "8 Al at 2.91 Å and 6 Sc (4 at 3.36 and 2 at 3.40 Å)", "Sc2": "4 Ga at 2.89 Å, 4 Al at 2.93 Å and 6 Sc (1 at 3.29, 4 at 3.36 and 1 at 3.40 Å)", "Ga": "8 Sc at 2.89 Å [cube]", "Al": "8 Sc (4 at 2.91 and 4 at 2.93 Å)"}, "shortest_distances_of_other_pairs_Å": {"Ga–Ga": 3.36, "Al–Al": 3.36, "Ga–Al": 3.36}, "lowest_mixture_of_other_formulas": [{"formula": "Sc3Ga2", "space_group": "I4/mcm", "share_of_atoms": 0.417, "formation_energy_eV_per_atom": -0.643, "structure_is_from": "the Materials Project"}, {"formula": "ScAl", "space_group": "Pbam", "share_of_atoms": 0.333, "formation_energy_eV_per_atom": -0.479, "structure_is_from": "OQMD"}, {"formula": "ScAl2", "space_group": "Fd-3m", "share_of_atoms": 0.25, "formation_energy_eV_per_atom": -0.53, "structure_is_from": "the Materials Project"}], "energy_above_that_mixture_meV_per_atom": 39}, "notes_on_the_results": {"notes": ["The relaxed crystal is itself among the listed phases, one from Alexandria.", "No lower state came from starting with parallel spins."]}, "run_times": {"relaxation_and_ground_state": ["The learned potential PET-MAD, first guess at the structure, which DFT may not use (6 atoms): 13 s on 4 vCPUs (AMD EPYC).", "r²SCAN single point, 5 runs (6 atoms): from 5 s (288 k-points, light settings) to 9 s (768 k-points) on 4 vCPUs (AMD EPYC), summing to 36 s.", "r²SCAN relaxation (6 atoms, 324 k-points, 5 steps): 11 s on 4 vCPUs (AMD EPYC).", "r²SCAN single point with band energies (6 atoms, 392 k-points, bands at 196 k-points): 13 s on 4 vCPUs (AMD EPYC).", "Together these used 4.9 vCPU-minutes."]}}